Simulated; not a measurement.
{"formula": "Cs2GaH3P4O14", "space_group": "P2_1/c", "property": "band gap", "method": {"name": "HSE06, without phonons or spin–orbit coupling, but for the values that name the coupling", "program": "dft"}, "values": {"band_gap_eV": 7.09, "gap_type": "direct", "valence_top_at": "Γ", "conduction_bottom_at": "Γ", "least_direct_gap_eV": 7.09, "band_gap_with_spin_orbit_eV": 7.09}, "structure": {"cell": {"a": 5.089, "b": 7.975, "c": 17, "beta": 100.11}, "sites": [["Cs", "4e", 0.0208, 0.0938, 0.6357], ["Ga", "2a", 0, 0, 0], ["H", "2d", 0.5, 0, 0.5], ["H", "4e", 0.3443, 0.6866, 0.232], ["P", "4e", 0.3363, 0.5672, 0.6746], ["P", "4e", 0.4683, 0.224, 0.958], ["O", "4e", 0.1254, 0.0212, 0.1159], ["O", "4e", 0.2085, 0.7275, 0.7064], ["O", "4e", 0.2, 0.2055, 0.9841], ["O", "4e", 0.3033, 0.6409, 0.4864], ["O", "4e", 0.4381, 0.1395, 0.8714], ["O", "4e", 0.4738, 0.5899, 0.0545], ["O", "4e", 0.4725, 0.0373, 0.2424]], "relaxed_in": "r²SCAN", "starting_structure": "a calculated one from the Materials Project"}, "ground_state": {"method": "r²SCAN", "program": "dft", "energy_above_hull_meV_per_atom": 0, "band_gap_eV": 5.93, "magnetic_order": "none"}, "notes_on_the_results": {"notes": ["Spin–orbit coupling doesn't change the gap in r²SCAN on this structure, and so is taken not to change HSE06's."], "on_the_method": {"known_error": "In our tests on 19 crystals other than halides to which it gave over 6 eV, HSE06 missed the measured gap, mostly an edge of absorption, by 0.65 eV on average, and was usually too narrow."}}, "run_times": {"this_property": ["HSE06 single point with band energies (48 atoms, 8 k-points, bands at 4 k-points): 37 s on 16 vCPUs (AMD EPYC).", "r²SCAN+SOC single point with band energies (48 atoms, 16 k-points, with a search for the band edges over many further k-points): 35 s on 16 vCPUs (AMD EPYC).", "Together these used 19 vCPU-minutes.", "Of these, the runs added for a study of the band edges with spin–orbit coupling (methods run: r²SCAN+SOC) used 9.3 vCPU-minutes.", "A calculation may also rest on runs that weren't added for it."]}}